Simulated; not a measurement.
{"formula": "Ce2NiF10·8H2O", "space_group": "P2_1/c", "property": "Bader charges", "method": {"name": "r²SCAN+U+rVV10 (U = 2.4 eV on Ni), with Bader's analysis of the density", "program": "our DFT code", "known_error": "In our tests on over 100 crystals, our DFT code's and VASP's mean charges of an element differed by 0.01 e in the median, and by about 0.3 e at most, in perchlorates, where our DFT code's match a calculation with all the electrons."}, "notes": ["A Bader charge is not an oxidation state: in a salt it's usually smaller, and in an alloy it also counts how the atoms share the space.", "Our own script averages the atoms' charges, and gives any maximum of the density on a bond between two like atoms of a non-metal or metalloid to those atoms.", "The remaining notes are on the crystal's structure and ground state.", "In our tests on five chlorides and bromides, the gap in r²SCAN with a U was up to 1.5 eV too narrow. We have tested no fluoride, whose gap may be several eV too narrow.", "r²SCAN+U+rVV10 can choose the wrong magnetic order, or give one to a crystal that really has none."], "caution": "The crystal's structure or ground state is in some doubt; see the notes after the results.", "structure": {"cell": {"a": 10.814, "b": 6.94, "c": 8.74, "beta": 94.61}, "sites": [["Ce", "4e", 0.4529, 0.1542, 0.8231], ["Ni", "2a", 0, 0, 0], ["O", "4e", 0.0279, 0.2233, 0.4303], ["O", "4e", 0.1016, 0.6191, 0.3327], ["O", "4e", 0.1628, 0.014, 0.1365], ["O", "4e", 0.2127, 0.5691, 0.9624], ["H", "4e", 0.0188, 0.6791, 0.1643], ["H", "4e", 0.0991, 0.1378, 0.4506], ["H", "4e", 0.1447, 0.7358, 0.3774], ["H", "4e", 0.1651, 0.5237, 0.3109], ["H", "4e", 0.1838, 0.1361, 0.1881], ["H", "4e", 0.2383, 0.5211, 0.5892], ["H", "4e", 0.2593, 0.5948, 0.0602], ["H", "4e", 0.2778, 0.5379, 0.8954], ["F", "4e", 0.2509, 0.1669, 0.7824], ["F", "4e", 0.3839, 0.6442, 0.2069], ["F", "4e", 0.3847, 0.5644, 0.4982], ["F", "4e", 0.3974, 0.0278, 0.2866], ["F", "4e", 0.4298, 0.2033, 0.5619]], "relaxed_in": "r²SCAN+U+rVV10 (U = 2.4 eV on Ni)", "starting_structure": "a measured one from the Crystallography Open Database"}, "values": {"mean_charges_e": {"Ce": 2.69, "Ni": 1.43, "O": -1.24, "H": 0.64, "F": -0.71}, "mean_basin_volumes_Å3": {"Ce": 13.8, "Ni": 8.9, "O": 16.4, "H": 1.7, "F": 13.1}}, "ground_state": {"method": "r²SCAN+U+rVV10", "program": "our DFT code", "energy_above_hull_meV_per_atom": 0, "magnetic_order": "ferromagnetic", "kind_of_order_is_decided_in_this_method": false}, "notes_on_the_results": {"notes": ["The remaining notes are on the crystal's structure and ground state.", "The magnetic order is undecided, since the lowest states are too close to rank with confidence."]}, "run_times": {"this_property": ["Our DFT code, r²SCAN+U+rVV10 single point with Bader charges (74 atoms, 72 k-points, spin-polarised): 2.8 min on 16 vCPUs (AMD EPYC)."]}}